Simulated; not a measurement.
{"formula": "Sr2PtSi3", "space_group": "Fmmm", "property": "optical response and colour of a metal", "method": {"name": "r²SCAN", "program": "dft", "known_error": "In our tests on 21 metals, its reflectance near 633 nm missed the measured one by 4 percentage points in the median, but by 19 to 28 in copper, TiN and AuAl₂, and in an earlier test by 38 in VN."}, "notes": ["The spectrum is that of independent particles, without local fields or spin–orbit coupling. The free electrons' damping isn't calculated, but taken as 0.1 eV. The transitions between bands are smeared by 0.1 eV, and their lifetimes, which would smooth peaks and dips, are left out.", "A reflectance is a flat surface's at normal incidence, and the colour is that of its mirror reflection in daylight. They and ε are means over polarisations. The film is free-standing and has that mean ε, and the sunlight is AM1.5G. The sphere is far smaller than the wavelength, and a value for a range is a mean over photon energy. The dip is the lowest clear local minimum from 390 to 750 nm, and its place is only rough.", "The lowest plasmon is taken as the first energy at which ε₁ rises through zero with an ε₂ under 2, or under 5 if that zero is sharp. The strongest peak of energy loss can lie far higher. Over 8 eV ε₁ often grazes zero, so the plasmon can be many eV wide, and another zero could have counted. Its energy hasn't been tested against measurement."], "structure": {"cell": {"a": 8.276, "b": 9.339, "c": 14.334}, "sites": [["Sr", "8f", 0.25, 0.25, 0.25], ["Sr", "8h", 0, 0.2466, 0], ["Pt", "8i", 0, 0, 0.167], ["Si", "8i", 0, 0, 0.3328], ["Si", "16n", 0.2493, 0, 0.0839]], "relaxed_in": "r²SCAN", "starting_structure": "a calculated one from the Alexandria database"}, "values": {"unscreened_plasma_energy_of_free_electrons_eV": 3.11, "least_unscreened_plasma_energy_over_polarisations_eV": 1.75, "polarisation_of_plasmon_and_onset": "along c", "lowest_plasmon_eV": 13.34, "interband_onset_eV": null, "reflectance_percent": {"450 nm": 35, "550 nm": 36, "633 nm": 37, "650 nm": 37}, "permittivity_at_633_nm": {"ε1": 3.2, "ε2": 9.8}, "dip_in_reflectance": {"wavelength_nm": 470, "reflectance_percent": 35}, "interband_ε2": {"0.5 eV": 37, "0.75 eV": 35, "1 eV": 15, "1.25 eV": 8.9, "1.5 eV": 9.7, "2 eV": 9.4, "3 eV": 12, "5 eV": 5.7}, "colour_CIELAB": {"L*": 66, "a*": 1, "b*": 0, "C*": 1}, "sunlight_absorbed_by_an_opaque_piece_percent": 57, "daylight_through_a_10_nm_film_percent": 45, "width_of_hyperbolic_range_eV": 0.13, "absorption_of_a_small_sphere_in_water_um2_per_um3": {"400 to 700 nm": 13, "700 to 1350 nm": 8.1}, "mean_interband_ε2_from_800_to_2500_nm": 20}, "ground_state": {"method": "r²SCAN", "program": "dft", "energy_above_hull_meV_per_atom": 0, "magnetic_order": "none"}, "notes_on_the_results": {"notes": ["The free electrons' plasma energy is 3.11 eV (3.4 along a, 1.7 along b and 3.8 along c). The plasmon is given for light polarised along c, where the crystal conducts best. That polarisation's ε₁ first rises through zero at 1.39 eV, but with an ε₂ of 9.4 that is too damped to count as a plasmon. The lowest zero that is sharp, or has little loss, is the plasmon at 13.34 eV.", "Up to 8 eV, the mean ε₂ of the transitions between bands has a local peak of 14 at 3.5 eV. For light polarised along c, the ε₂ of the transitions between bands is already over 1 at 0.3 eV, the lowest energy that is looked at, so no onset is given. A clear window, in which it stays under 1 just above the plasmon, is looked for only where the plasmon lies under 5 eV.", "At 633 nm, by axis, ε is 1.7 + 11i along a, 6.6 + 3.5i along b and 1.4 + 15i along c. Depending on the polarisation, it reflects 41% along a, 23% along b and 47% along c, a contrast of 24 points.", "The absorption of a small sphere of it in water has no strong, clear peak between 0.5 and 5 eV, but rises to 85 μm² per μm³ by 5 eV. The sphere's plasmon needs ε₁ near −3.5 and a small ε₂.", "From 1.06 eV to 1.19 eV the crystal is hyperbolic: ε₁ is negative for one polarisation and positive for another, and in both larger in size than ε₂. The loss matters least at 1.12 eV, where ε is −13 + 17i along a, 5.2 + 4.3i along b and −15 + 14i along c. Its lower end is set by the positive ε₁, and just beyond it ε is 4.5 + 4.6i along b. Its upper end is set by the negative ε₁, and just beyond it ε is −10 + 10i along c."]}, "run_times": {"this_property": ["r²SCAN single point with independent-particle optics (12 atoms, 243 k-points, 108 empty bands, k·p interpolation between the k-points): 26 min on 4 vCPUs (AMD EPYC)."]}}